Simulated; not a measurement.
{"formula": "Rb3Ag4Br9", "space_group": "R-3m", "property": "plasma frequency and Fermi velocity", "method": {"name": "r²SCAN+rVV10", "program": "The DFT code and BoltzTraP2 26.3.1", "known_error": "In our tests on 28 metals, its plasma frequencies missed the measured ones by 13% in the median and were mostly too high, most of all in the magnets Fe and FeSn, at 1.7 and 2.6 times the measured."}, "notes": ["BoltzTraP2 interpolated the bands from 396 irreducible k-points. The sums over the Fermi surface are at 300 K, without spin–orbit coupling. The plasma frequency is Drude's, unscreened. All electrons are taken to have one mean free path λ, which isn't calculated. Correlations that make electrons heavier are left out."], "caution": "Some of these results are doubtful; see the notes after them.", "structure": {"cell": {"a": 7.433, "c": 30.573}, "sites": [["Rb", "3a", 0, 0, 0], ["Rb", "6c", 0, 0, 0.4223], ["Ag", "6c", 0, 0, 0.1669], ["Ag", "6c", 0, 0, 0.28], ["Br", "9e", 0.5, 0, 0], ["Br", "18h", 0.1635, 0.8365, 0.8937]], "relaxed_in": "r²SCAN+rVV10", "starting_structure": "a calculated one from the Alexandria database"}, "values": {"plasma_frequency_eV": 1.48, "rms_fermi_velocity_1e5_m_per_s": 3.35, "resistivity_times_mean_free_path_1e-16_ohm_m2": 76.7, "lowest_plasma_frequency_eV": 0.65, "highest_plasma_frequency_eV": 1.76, "resistivity_times_mean_free_path_along_best_axis_1e-16_ohm_m2": 54.9, "resistivity_times_mean_free_path_along_worst_axis_1e-16_ohm_m2": 370}, "ground_state": {"method": "r²SCAN+rVV10", "program": "dft", "energy_above_hull_meV_per_atom": 33, "magnetic_order": "none"}, "notes_on_the_results": {"notes": ["The plasma frequency is 1.76 eV in the ab plane and 0.65 along c, with a root mean square of 1.48. On their own k-mesh, these sums have 0.23 states per eV and atom at the Fermi level.", "The resistivity times λ is 54.9 × 10⁻¹⁶ Ω m² in the ab plane and 370 along c, with a harmonic mean of 76.7.", "In this method it has few carriers, whose number rests on a slight overlap of the bands, so these figures are only rough.", "The remaining notes are on the crystal's structure and ground state.", "The crystal's relaxation began in space group R32 with 16 atoms in the primitive cell, and ended within 0.03 Å of the higher symmetry of space group R-3m.", "By the formula's charges, there are holes on its Ag or its anions, which r²SCAN+rVV10 may spread too far. So the real crystal may have moments or a gap, as most other salts with such holes do in our calculations."]}, "run_times": {"this_property": ["r²SCAN+rVV10 single point with band energies, 7 runs (16 atoms, 108 k-points): from 12 s (bands at 58 k-points) to 2.3 min (bands at 320 k-points) on 16 vCPUs, summing to 7.4 min.", "BoltzTraP2, band interpolation and Boltzmann transport, 4 runs (16 atoms, 4 bands): from 2 s (28 irreducible k-points) to 4 s (396 irreducible k-points) on 4 vCPUs (AMD EPYC), summing to 12 s.", "Together these used 2.0 vCPU-hours."]}}